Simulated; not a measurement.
{"material": "Ta(110) on Li₂O(111) (antifluorite structure)", "family": "metal films on oxides and halides", "design": {"metal": "Ta(110)", "substrate": "Li2O(111)"}, "interface": "Ta(110) on Li₂O(111) (antifluorite structure)", "metal_structure": "bcc", "model": "A clean film on a clean face, at 0 K. It is strained to a common cell with at least six of its atoms to a layer, and never to a smaller one or a multiple of that, even where the two lattices match, so it usually meets the face at many different sites. The work of adhesion is the work to part them, or twice the metal's surface energy if that is less. The contact angle follows from it by the Young–Dupré equation.", "method": "r²SCAN+rVV10 with PAW at 450 eV, in the DFT code. The learned potential PET-MAD searched for the face's reconstruction and the film's placing, and DFT relaxed the lowest that it found, with the ceramic's lower half held and the film's outer layers rigid. There is no dipole correction. Each material's crystal and surface energy, and an insulator's band edges, were calculated once beforehand, and aren't among this design's timed runs.", "check_against_measurements": {"summary": "The work of adhesion was compared with published wetting, mostly read at second hand (Harding 1970, Ogino 1973, Li 1992, Gladkikh 2015, and others). Nearly all is of liquid drops, whose works were divided by 0.78, the median ratio of the liquids' measured tensions to the calculated surface energies. On 46 pairs, changes were 0.73 J/m² off, against 0.84 for predicting none, but changes of substrate alone were no better than predicting none, and Fe, Co and Ni on silica came out about 1 J/m² too low. So the least change is supported only for a change of metal. A single contact angle, fitted to all pairs, does better, at 0.60. Pairs that reacted in the laboratory were left out, though some are allowed here, such as Ti on MgO. The angle was not scored, and the height and the barrier are unchecked. Three pairs that were found later, on Y₂O₃ and BaTiO₃, were missed by 0.4 to 0.6 J/m², and leave those figures nearly as they are. Only 16 of the listed crystals were compared, so the rest are unchecked, as are films of Sb, Bi and compounds.", "properties": {"work of adhesion": {"bar": "missed, with an error in a change of 0.73 J/m² where at most 0.45 was allowed, and 73% of signs right where 80% were needed", "least_change_taken_as_resolved": "0.8 J/m²"}}, "failed": {"a work of adhesion's change between two substrates": "an error in a change of 0.68 J/m², against a bar of 0.45 and 0.60 for predicting no change"}}, "work_of_adhesion_J_per_m2": 0.54, "work_to_part_J_per_m2": 0.54, "work_to_part_before_sides_relax_J_per_m2": 0.57, "work_to_part_by_PET_MAD_J_per_m2": 0.25, "contact_angle_degrees": 144, "metal_surface_energy_J_per_m2": 2.86, "ceramic_surface_energy_mean_of_both_faces_J_per_m2": 0.76, "first_layer_above_highest_ceramic_atom_angstrom": 2.91, "first_layer_to_nearest_ceramic_atom": {"Ta–Li": {"least_angstrom": 3.05, "mean_angstrom": 3.19}, "Ta–O": {"least_angstrom": 3.59, "mean_angstrom": 3.79}}, "in_the_top_angstrom_of_a_cell_of_the_bare_face": "1 Li and 1 O", "area_angstrom2": 45.1, "film_principal_strains": [-0.0009, -0.0211], "angle_as_laid_between_film_shortest_in_plane_bond_and_face_shortest_repeat_degrees": 19.1, "k_mesh": [5, 3, 1], "electron_barrier_with_HSE06_edges_eV": 5.08, "ceramic_HSE06_gap_on_its_mesh_eV": 6.67, "barrier_range_over_the_middle_atoms_eV": 0.17, "barrier_definition": "The bulk's HSE06 conduction edge, lined up on the electrostatic potential at the slab's middle atoms, less the slab's r²SCAN+rVV10 Fermi level. The range is the span of those atoms' line-ups. That span is between single sites of a thin, relaxed slab, and isn't the mean's error. In 173 test designs the innermost atoms alone moved the mean by at most about 0.25 eV.", "bulk_HSE06_and_r2SCAN_edges_seconds_on_16_CPUs": 6, "structure_relaxed_by_PET_MAD": {"cell_angstrom": [[4.839, 2.794, 0.0], [-6.451, 5.587, 0.0], [0.0, 0.0, 30.207]], "elements": ["Li", "Li", "Li", "Li", "Li", "O", "O", "O", "O", "O", "Li", "Li", "Li", "Li", "Li", "Li", "Li", "Li", "Li", "Li", "O", "O", "O", "O", "O", "Li", "Li", "Li", "Li", "Li", "Li", "Li", "Li", "Li", "Li", "O", "O", "O", "O", "O", "Li", "Li", "Li", "Li", "Li", "Li", "Li", "Li", "Li", "Li", "O", "O", "O", "O", "O", "Li", "Li", "Li", "Li", "Li", "Ta", "Ta", "Ta", "Ta", "Ta", "Ta", "Ta", "Ta", "Ta", "Ta", "Ta", "Ta", "Ta", "Ta", "Ta", "Ta", "Ta", "Ta", "Ta", "Ta", "Ta", "Ta", "Ta", "Ta"], "positions_angstrom": [[-4.844, 4.652, 5.5], [1.608, 4.652, 5.5], [-1.618, 4.652, 5.5], [-3.231, 7.446, 5.5], [-0.005, 1.859, 5.5], [-1.616, 6.515, 6.133], [-0.004, 3.721, 6.133], [-3.229, 3.721, 6.133], [-4.842, 6.515, 6.133], [3.222, 3.721, 6.133], [-3.23, 5.585, 6.797], [-1.618, 2.791, 6.797], [-0.005, 5.585, 6.797], [4.834, 2.791, 6.797], [1.608, 2.791, 6.797], [-1.613, 6.516, 8.118], [-0.0, 3.723, 8.118], [-3.226, 3.723, 8.118], [-4.839, 6.516, 8.118], [3.226, 3.723, 8.118], [-3.224, 5.588, 8.782], [-1.611, 2.794, 8.782], [0.002, 5.588, 8.782], [-6.45, 5.588, 8.782], [1.615, 2.794, 8.782], [-4.839, 4.656, 9.442], [1.613, 4.656, 9.442], [-1.613, 4.656, 9.442], [3.226, 1.862, 9.442], [0.0, 1.862, 9.442], [-3.226, 5.585, 10.758], [-1.61, 2.795, 10.762], [0.002, 5.586, 10.763], [-0.002, 0.004, 10.762], [1.614, 2.799, 10.762], [-4.834, 4.653, 11.419], [1.618, 4.659, 11.433], [-1.612, 4.655, 11.428], [-3.223, 7.455, 11.416], [0.004, 1.87, 11.424], [-1.622, 6.518, 12.067], [0.004, 3.733, 12.087], [-3.219, 3.723, 12.082], [1.617, 0.933, 12.063], [3.228, 3.732, 12.086], [-4.847, 4.656, 13.393], [1.616, 4.674, 13.448], [-1.611, 4.662, 13.433], [3.227, 1.862, 13.41], [0.015, 1.864, 13.417], [-1.626, 6.53, 14.035], [0.005, 3.744, 14.082], [-3.22, 3.717, 14.092], [1.616, 0.926, 14.016], [3.252, 3.733, 14.07], [-3.257, 5.561, 14.736], [-1.566, 2.798, 14.773], [-0.024, 5.637, 14.777], [0.002, -0.009, 14.74], [1.634, 2.815, 14.739], [1.758, 5.853, 17.633], [3.866, 3.946, 17.632], [-0.338, 7.728, 17.72], [4.204, 7.171, 17.677], [6.321, 5.284, 17.783], [2.113, 9.108, 17.699], [1.922, 7.445, 19.951], [4.062, 5.581, 19.953], [6.219, 3.718, 19.992], [-0.5, 6.047, 19.958], [1.641, 4.197, 19.961], [3.796, 2.33, 19.96], [1.781, 5.819, 22.377], [3.932, 3.957, 22.377], [-0.369, 7.682, 22.377], [4.2, 7.216, 22.377], [6.351, 5.354, 22.377], [2.05, 9.078, 22.377], [1.916, 7.449, 24.708], [4.066, 5.586, 24.708], [6.216, 3.724, 24.708], [-0.504, 6.052, 24.708], [1.647, 4.19, 24.708], [3.797, 2.327, 24.708]]}, "structure_relaxed_by_DFT": {"cell_angstrom": [[4.839, 2.794, 0.0], [-6.451, 5.587, 0.0], [0.0, 0.0, 30.207]], "elements": ["Li", "Li", "Li", "Li", "Li", "O", "O", "O", "O", "O", "Li", "Li", "Li", "Li", "Li", "Li", "Li", "Li", "Li", "Li", "O", "O", "O", "O", "O", "Li", "Li", "Li", "Li", "Li", "Li", "Li", "Li", "Li", "Li", "O", "O", "O", "O", "O", "Li", "Li", "Li", "Li", "Li", "Li", "Li", "Li", "Li", "Li", "O", "O", "O", "O", "O", "Li", "Li", "Li", "Li", "Li", "Ta", "Ta", "Ta", "Ta", "Ta", "Ta", "Ta", "Ta", "Ta", "Ta", "Ta", "Ta", "Ta", "Ta", "Ta", "Ta", "Ta", "Ta", "Ta", "Ta", "Ta", "Ta", "Ta", "Ta"], "positions_angstrom": [[-4.844, 4.652, 5.5], [1.608, 4.652, 5.5], [-1.618, 4.652, 5.5], [-3.231, 7.446, 5.5], [-0.005, 1.859, 5.5], [-1.616, 6.515, 6.133], [-0.004, 3.721, 6.133], [-3.229, 3.721, 6.133], [-4.842, 6.515, 6.133], [3.222, 3.721, 6.133], [-3.23, 5.585, 6.797], [-1.618, 2.791, 6.797], [-0.005, 5.585, 6.797], [4.834, 2.791, 6.797], [1.608, 2.791, 6.797], [-1.613, 6.516, 8.118], [-0.0, 3.723, 8.118], [-3.226, 3.723, 8.118], [-4.839, 6.516, 8.118], [3.226, 3.723, 8.118], [-3.224, 5.588, 8.782], [-1.611, 2.794, 8.782], [0.002, 5.588, 8.782], [-6.45, 5.588, 8.782], [1.615, 2.794, 8.782], [-4.839, 4.656, 9.442], [1.613, 4.656, 9.442], [-1.613, 4.656, 9.442], [3.226, 1.862, 9.442], [0.0, 1.862, 9.442], [-3.225, 5.584, 10.757], [-1.608, 2.792, 10.76], [0.003, 5.585, 10.759], [0.0, -0.001, 10.759], [1.616, 2.795, 10.759], [-4.836, 4.651, 11.426], [1.617, 4.656, 11.433], [-1.612, 4.653, 11.43], [-3.223, 7.45, 11.425], [0.002, 1.863, 11.428], [-1.615, 6.512, 12.071], [0.007, 3.727, 12.081], [-3.221, 3.72, 12.077], [1.617, 0.93, 12.069], [3.228, 3.724, 12.081], [-4.847, 4.652, 13.401], [1.619, 4.672, 13.433], [-1.603, 4.65, 13.421], [3.232, 1.846, 13.415], [0.01, 1.856, 13.413], [-1.62, 6.512, 14.057], [0.008, 3.735, 14.067], [-3.221, 3.709, 14.083], [1.618, 0.922, 14.04], [3.245, 3.727, 14.075], [-3.236, 5.545, 14.722], [-1.569, 2.79, 14.754], [-0.013, 5.612, 14.751], [-0.007, -0.013, 14.732], [1.63, 2.809, 14.702], [1.756, 5.859, 17.614], [3.879, 3.958, 17.636], [-0.349, 7.696, 17.675], [4.195, 7.185, 17.653], [6.318, 5.326, 17.74], [2.085, 9.11, 17.686], [1.908, 7.453, 19.944], [4.055, 5.589, 19.942], [6.208, 3.724, 19.966], [-0.508, 6.049, 19.947], [1.636, 4.2, 19.95], [3.788, 2.333, 19.95], [1.773, 5.822, 22.296], [3.924, 3.96, 22.296], [-0.378, 7.684, 22.296], [4.192, 7.219, 22.296], [6.343, 5.356, 22.296], [2.042, 9.081, 22.296], [1.907, 7.452, 24.626], [4.058, 5.589, 24.626], [6.208, 3.727, 24.626], [-0.512, 6.055, 24.626], [1.639, 4.192, 24.626], [3.789, 2.33, 24.626]]}, "run_times": ["search of a film's placings with PET-MAD (84 atoms): 67 s on 16 vCPUs (Intel Xeon).", "r²SCAN+rVV10 relaxation of a slab, 5 runs (24 to 84 atoms): 31 to 133 s each on 16 vCPUs (AMD EPYC, Intel Xeon).", "r²SCAN+rVV10 levels of a slab (84 atoms): 46 s on 16 vCPUs (Intel Xeon)."]}